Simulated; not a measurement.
{"formula": "NiZnGa4", "space_group": "P4/mcc", "property": "Bader charges", "method": {"name": "r²SCAN, with Bader's analysis of the density", "program": "our DFT code", "known_error": "In our tests on over 100 crystals, our DFT code's and VASP's mean charges of an element differed by 0.01 e in the median, and by about 0.3 e at most, in perchlorates, where our DFT code's match a calculation with all the electrons."}, "notes": ["A Bader charge is not an oxidation state: in a salt it's usually smaller, and in an alloy it also counts how the atoms share the space.", "Our own script averages the atoms' charges, and gives any maximum of the density on a bond between two like atoms of a non-metal or metalloid to those atoms.", "Electrons between the atoms, as in an electride, count as an atom's unless the density has a maximum there."], "caution": "The crystal's structure or ground state is in some doubt; see the notes after the results.", "structure": {"cell": {"a": 6.086, "c": 4.963}, "sites": [["Ni", "2a", 0, 0, 0.25], ["Zn", "2c", 0.5, 0.5, 0.25], ["Ga", "8m", 0.1317, 0.3275, 0]], "relaxed_in": "r²SCAN", "starting_structure": "a calculated one from the Alexandria database"}, "values": {"mean_charges_e": {"Ni": -0.54, "Zn": -0.09, "Ga": 0.16}, "mean_basin_volumes_Å3": {"Ni": 12.7, "Zn": 15.1, "Ga": 16.0}}, "ground_state": {"method": "r²SCAN", "program": "our DFT code", "energy_above_hull_meV_per_atom": 87, "magnetic_order": "none"}, "notes_on_the_results": {"notes": ["The remaining notes are on the crystal's structure and ground state.", "The crystal's relaxation began in space group C2/c with 12 atoms in the primitive cell, and ended within 0.03 Å of the higher symmetry of space group P4/mcc.", "Another structure of this formula, one from Alexandria in space group I4/mcm, lies 52 meV per atom below the crystal."]}, "run_times": {"this_property": ["Our DFT code, r²SCAN single point with Bader charges (12 atoms, 448 k-points): 41 s on 4 vCPUs (AMD EPYC)."]}}